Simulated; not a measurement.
{"formula": "CsTa4S8", "space_group": "R-3m", "property": "electric field gradients and quadrupole couplings", "method": {"name": "r²SCAN+rVV10", "program": "dft", "known_error": "In our tests on 74 crystals, 83 quadrupole couplings of various elements lay typically 10% from the measured ones, and within 25% four times in five, though small ones can be far off."}, "notes": ["The gradients are for atoms at rest. Vzz is the tensor's principal value of largest size. A coupling is the size of eQVzz/h, for the isotope's tabulated quadrupole moment Q (Stone, IAEA, INDC(NDS)-0833, 2021). A site's number counts its element's sites in the structure's order.", "Spin–orbit coupling is left out, which can move the gradients at and beside Ta. In our tests it moved some heavy elements' by next to nothing, and Bi's in Bi₂Se₃ by over half."], "caution": "Some of these results are doubtful; see the notes after them.", "values": {"sites": {"Cs": {"Vzz_1e21_V_per_m2": -8.19, "asymmetry": 0.0, "isotope": "133Cs", "quadrupole_coupling_size_MHz": 0.679, "highest_NQR_line_MHz": 0.146}, "Ta1": {"Vzz_1e21_V_per_m2": -16.4, "asymmetry": 0.0, "isotope": "181Ta", "quadrupole_coupling_size_MHz": 1254, "highest_NQR_line_MHz": 269}, "Ta2": {"Vzz_1e21_V_per_m2": -15.2, "asymmetry": 0.01, "isotope": "181Ta", "quadrupole_coupling_size_MHz": 1169, "highest_NQR_line_MHz": 250}, "S1": {"Vzz_1e21_V_per_m2": -0.97, "asymmetry": 0.0, "Vzz_axis": "along c", "isotope": "33S", "quadrupole_coupling_size_MHz": 1.63, "highest_NQR_line_MHz": 0.816}, "S2": {"Vzz_1e21_V_per_m2": -1.03, "asymmetry": 0.11, "Vzz_axis": "along c", "isotope": "33S", "quadrupole_coupling_size_MHz": 1.73, "highest_NQR_line_MHz": 0.865}}}, "structure": {"cell": {"a": 6.752, "c": 26.27}, "sites": [["Cs", "3a", 0, 0, 0], ["Ta", "3b", 0, 0, 0.5], ["Ta", "9d", 0.5, 0, 0.5], ["S", "6c", 0, 0, 0.2248], ["S", "18h", 0.1658, 0.8342, 0.5578]], "relaxed_in": "r²SCAN+rVV10", "starting_structure": "a calculated one from the Alexandria database"}, "ground_state": {"method": "r²SCAN+rVV10", "program": "dft", "energy_above_hull_meV_per_atom": 92, "magnetic_order": "none"}, "notes_on_the_results": {"notes": ["By Löwdin's projections, S1's p orbital along the axis of Vzz holds 1.57 electrons, and the two across it 1.48 each on average; S2's p orbital along the axis of Vzz holds 1.55 electrons, and the two across it 1.49 each on average. These counts move charge from anions to cations, so they compare only between sites with like neighbours, and to about 0.03 electron. In our tests an imbalance of under 0.2 electron followed the gradient poorly.", "At Cs, Ta1 and Ta2, a coarser mesh of k-points may change the gradient by up to a quarter, or by 0.04 × 10²¹ V/m² where it is small."]}, "run_times": {"this_property": ["r²SCAN+rVV10 single point with electric field gradients, 2 runs (13 atoms): 11 s (320 k-points) and 18 s (675 k-points) on 16 vCPUs (Intel Xeon).", "r²SCAN+rVV10 single point (13 atoms, 320 k-points): 11 s on 16 vCPUs (Intel Xeon).", "Together these used 11 vCPU-minutes."]}}